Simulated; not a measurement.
{"material": "amorphous SiO₂/largely crystalline HfO₂ with an oxide layer of 75% Ge and 25% Sc", "family": "dipole layers between amorphous silica and largely crystalline hafnia", "design": {"dopant": "Ge", "codopant": "Sc", "share": 25}, "added_cations_1e14_per_cm2": {"Ge": 5.44, "Sc": 1.81}, "method": "Learned potentials made this structure. NEP89 quenched the two films, and PET-MAD relaxed them, and then, with every mass set to 25 u, melted the middle of the stack at 5000 K, held it at 3200 K for 4.5 ps, cooled it to 1400 K in 9 ps and then to 100 K, and relaxed it. r²SCAN at 500 eV (PAW, Γ point, dipole correction) then relaxed it for up to 12 steps, towards 0.12 eV/Å. Atoms tagged 0 stayed where the potentials put them, and those tagged 2 moved as one body. The undoped stacks' and crystalline oxides' values were calculated beforehand in the DFT code, with the same PAW files. A threshold shift is the vacuum step of a blank, which is the same stack with a layer of HfO₂, less this stack's.", "check_against_measurements": "This method missed its check: for six elements, differences between mean shifts were 0.32 V off, where 0.25 was allowed and predicting no change gives 0.44. That supports a large change's direction, and not its size. The other quantities are unchecked. No measured shift was compared for Ge. Measured with Sc alone, in other stacks: −0.05 V for a whole film of its oxide, with fixed charge taken out (Adachi et al., ECS Transactions 11(4), 157, 2007).", "limits": "There is no silicon channel, gate metal or fixed charge, and the layer was put at the interface by hand. The potentials have no explicit long-range electrostatics. PET-MAD's energies favour large dipoles more than r²SCAN's do, so it probably exaggerates differences between layers. The slab's free faces can set its gap. The melt's height is fixed by an assumed volume for each oxide, which the added thickness mostly repeats.", "note": "This is one small glass. Its step scatters from glass to glass by 0.6 to 1.2 V, depending on the layer, so only the mean of many is a prediction. A state's shares are as the DFT code divides it among the atoms, and another division would give other shares.", "zero_of_the_shifts": "The blank only adds HfO₂ to HfO₂, which should shift nothing, yet its vacuum step lies 0.26 ± 0.05 V from that of the stack with no layer, for an unknown cause. So the zero of these shifts is unsure by about that much, and those from the blank were mostly more negative than the measured ones. This layer's mean shift is negative from the blank and positive from the stack with no layer, so the calculation doesn't show which way it moves a threshold.", "threshold_shift_of_all_cells_V": {"mean": -0.176, "standard_error": 0.079, "cells": 125, "mean_from_the_stack_with_no_layer": 0.093}, "r2SCAN": {"vacuum_step_hafnia_less_silica_eV": -2.014, "slab_gap_eV": 3.989, "highest_filled_state_shares": {"O": 0.94, "Si": 0.02, "Hf": 0.0, "Ge": 0.02, "Sc": 0.02}, "lowest_empty_state_shares": {"O": 0.38, "Si": 0.0, "Hf": 0.6, "Ge": 0.01, "Sc": 0.0}, "threshold_shift_V": 0.592, "largest_force_left_eV_per_angstrom": 0.094, "dopants": {"Ge": {"effective_coordination_number": 4.44, "oxygen_bond_angstrom": 1.796, "share_of_its_oxygens_on_Si": 0.17, "share_of_its_oxygens_on_Hf": 0.67}, "Sc": {"effective_coordination_number": 3.89, "oxygen_bond_angstrom": 2.02, "share_of_its_oxygens_on_Si": 0.22, "share_of_its_oxygens_on_Hf": 0.44}}, "Si_O_Si_bridges": 44, "oxygens_on_one_Si": 8, "O_O_bonds": 0}, "structure_from_the_learned_potentials": {"cell_angstrom": [10.5, 10.5, 29.0], "elements": "O O Si O O O O O O Si Si O Si Si Si O O O Si O O O Si O O O Si Si O O Si O O O Si O Si O O Si O O O O O Si O Si O Si Si O O Si Si Si O O O O O Si O O O O Si Si O O O O Hf Hf O Hf O O Hf O Hf O O Hf Hf O Hf O Hf O O O O O O Hf O O O O O Hf O Hf O O Hf Hf O O Hf O O O O O O O O O Hf O O O O Hf O O Hf Hf Hf O O Hf O Hf Hf O O O O O Hf O O O O O O O Ge Ge Ge O O O Ge O O O Sc O Ge Ge O Sc O", "tags": "10000100011111010100010000011110100100011101110110011100100100010010101011121212111122212122221111112211112121212221212212112212111122222222112211111111111111111111111", "positions_angstrom": [[5.532, 4.45, 10.206], [2.27, 1.735, 8.42], [4.449, 5.534, 6.222], [8.019, 7.15, 5.229], [8.524, 3.012, 6.454], [0.446, 4.376, 10.492], [5.318, 6.712, 5.481], [0.569, 9.319, 8.669], [6.514, 10.289, 7.72], [2.974, 0.806, 9.556], [2.563, 10.37, 12.228], [5.794, 8.825, 9.81], [1.228, 5.947, 14.214], [6.166, 3.553, 13.318], [6.81, 8.898, 8.537], [1.561, 4.433, 14.771], [5.598, 1.404, 5.856], [8.329, 9.051, 9.152], [6.651, 0.181, 6.121], [6.735, 7.722, 7.427], [9.37, 0.597, 7.873], [4.131, 0.3, 12.465], [8.494, 4.187, 7.566], [1.124, 5.967, 8.345], [9.398, 8.479, 6.92], [2.342, 7.92, 7.198], [1.857, 1.486, 6.832], [9.498, 3.685, 10.22], [4.352, 1.446, 10.157], [2.554, 8.78, 11.994], [6.78, 5.19, 10.993], [7.057, 4.287, 8.267], [4.446, 7.117, 11.529], [2.818, 5.676, 6.128], [5.484, 4.293, 8.611], [2.531, 6.558, 13.417], [4.62, 2.615, 6.354], [8.17, 0.663, 5.685], [8.886, 5.684, 7.15], [8.071, 1.578, 12.003], [1.553, 0.309, 13.403], [10.47, 8.429, 12.738], [1.88, 10.378, 6.6], [5.028, 2.688, 12.587], [9.139, 2.299, 10.988], [0.831, 5.894, 9.976], [4.791, 5.529, 7.817], [2.898, 7.215, 11.954], [6.642, 1.137, 11.366], [1.972, 9.331, 7.833], [1.638, 6.504, 6.878], [8.26, 4.625, 10.692], [6.217, 4.438, 17.507], [5.821, 7.925, 11.187], [9.27, 1.555, 6.55], [6.573, 7.714, 5.807], [10.054, 6.792, 10.502], [0.367, 1.914, 6.273], [4.869, 4.063, 5.622], [6.837, 6.75, 10.673], [4.868, 2.918, 7.956], [9.285, 6.987, 6.268], [3.149, 9.836, 8.825], [6.251, 8.669, 12.539], [9.59, 3.572, 8.594], [6.321, 9.27, 5.335], [5.043, 1.36, 11.633], [9.541, 9.507, 8.176], [2.039, 0.604, 10.864], [3.066, 2.214, 6.034], [2.13, 6.413, 10.771], [0.346, 6.641, 5.876], [5.025, 4.826, 19.448], [8.572, 5.238, 19.484], [10.152, 0.28, 19.982], [3.199, 0.688, 22.234], [0.573, 2.943, 19.67], [8.449, 9.78, 21.755], [4.84, 8.497, 19.906], [6.697, 7.375, 23.768], [10.136, 1.898, 18.436], [3.63, 3.285, 19.416], [10.412, 5.677, 20.025], [4.773, 1.518, 19.523], [10.198, 5.936, 22.245], [3.195, 4.561, 23.718], [8.452, 3.271, 23.341], [1.305, 0.674, 17.943], [4.95, 8.522, 23.339], [6.56, 9.028, 16.988], [1.45, 7.052, 21.952], [4.947, 1.806, 21.948], [4.949, 7.054, 21.95], [3.196, 9.812, 23.702], [9.019, 9.417, 17.722], [8.192, 9.98, 19.571], [3.041, 0.692, 20.18], [5.436, 1.681, 17.569], [8.345, 4.832, 15.42], [6.994, 8.381, 19.498], [10.197, 7.374, 23.768], [3.199, 5.935, 22.245], [6.571, 0.531, 20.189], [1.753, 4.517, 19.592], [4.661, 9.998, 18.634], [8.631, 3.515, 18.546], [6.698, 5.938, 22.242], [10.234, 10.053, 13.769], [10.202, 2.121, 23.761], [8.848, 0.335, 12.592], [8.449, 8.525, 23.34], [6.74, 5.687, 20.187], [8.454, 4.53, 21.762], [1.453, 1.805, 21.943], [1.444, 9.777, 21.754], [6.213, 3.061, 19.546], [6.701, 9.817, 23.711], [2.954, 8.409, 20.09], [4.954, 9.778, 21.756], [10.203, 4.564, 23.719], [1.605, 9.768, 19.599], [3.199, 2.118, 23.768], [5.177, 6.904, 18.511], [0.963, 8.41, 18.264], [4.944, 4.528, 21.762], [4.948, 3.271, 23.343], [0.71, 9.737, 15.72], [6.699, 4.564, 23.713], [10.351, 8.178, 16.706], [8.098, 0.113, 16.186], [5.102, 10.41, 16.636], [3.309, 5.734, 20.138], [8.447, 7.054, 21.95], [10.201, 0.686, 22.235], [6.699, 2.124, 23.764], [1.449, 8.521, 23.339], [6.699, 0.689, 22.236], [3.201, 7.372, 23.771], [10.198, 9.815, 23.71], [8.45, 1.805, 21.948], [8.326, 6.606, 17.968], [2.443, 2.06, 15.878], [1.451, 3.27, 23.341], [1.449, 4.526, 21.76], [7.639, 2.693, 13.242], [10.486, 2.924, 16.645], [8.127, 1.112, 18.235], [6.415, 4.93, 12.54], [7.602, 2.342, 16.254], [8.215, 6.905, 13.053], [1.894, 0.424, 16.27], [6.751, 7.452, 17.778], [1.6, 3.57, 16.268], [0.683, 6.845, 15.457], [1.976, 4.6, 17.603], [5.723, 4.0, 14.81], [7.022, 2.74, 17.916], [8.816, 8.943, 15.1], [6.401, 0.114, 15.149], [3.321, 9.996, 16.02], [7.176, 8.053, 14.141], [6.416, 6.766, 15.939], [6.7, 5.023, 15.869], [9.735, 6.942, 12.246], [0.099, 5.641, 13.083], [9.008, 3.031, 15.089], [9.463, 1.035, 15.073]]}, "structure_after_r2SCAN": {"cell_angstrom": [10.5, 10.5, 29.0], "elements": "O O Si O O O O O O Si Si O Si Si Si O O O Si O O O Si O O O Si Si O O Si O O O Si O Si O O Si O O O O O Si O Si O Si Si O O Si Si Si O O O O O Si O O O O Si Si O O O O Hf Hf O Hf O O Hf O Hf O O Hf Hf O Hf O Hf O O O O O O Hf O O O O O Hf O Hf O O Hf Hf O O Hf O O O O O O O O O Hf O O O O Hf O O Hf Hf Hf O O Hf O Hf Hf O O O O O Hf O O O O O O O Ge Ge Ge O O O Ge O O O Sc O Ge Ge O Sc O", "tags": "10000100011111010100010000011110100100011101110110011100100100010010101011121212111122212122221111112211112121212221212212112212111122222222112211111111111111111111111", "positions_angstrom": [[5.57, 4.414, 10.211], [2.27, 1.735, 8.42], [4.449, 5.534, 6.222], [8.019, 7.15, 5.229], [8.524, 3.012, 6.454], [0.552, 4.312, 10.454], [5.318, 6.712, 5.481], [0.569, 9.319, 8.669], [6.514, 10.289, 7.72], [3.032, 0.81, 9.538], [2.852, 10.317, 12.208], [5.799, 8.768, 9.795], [1.39, 5.757, 14.022], [6.424, 3.406, 13.207], [6.81, 8.898, 8.537], [1.775, 4.203, 14.407], [5.598, 1.404, 5.856], [8.329, 9.056, 9.153], [6.651, 0.181, 6.121], [6.735, 7.722, 7.427], [9.37, 0.597, 7.873], [4.412, 0.217, 12.369], [8.494, 4.187, 7.566], [1.124, 5.967, 8.345], [9.398, 8.479, 6.92], [2.342, 7.92, 7.198], [1.857, 1.486, 6.832], [9.6, 3.626, 10.201], [4.467, 1.391, 10.07], [2.789, 8.745, 11.938], [6.864, 5.121, 10.959], [7.057, 4.287, 8.267], [4.544, 6.963, 11.422], [2.818, 5.676, 6.128], [5.484, 4.293, 8.611], [2.666, 6.464, 13.296], [4.62, 2.615, 6.354], [8.17, 0.663, 5.685], [8.886, 5.684, 7.15], [8.278, 1.422, 11.857], [1.919, 0.218, 13.49], [10.775, 8.231, 12.567], [1.88, 10.378, 6.6], [5.271, 2.579, 12.465], [9.361, 2.183, 10.898], [0.868, 5.848, 9.945], [4.791, 5.529, 7.817], [3.013, 7.154, 11.86], [6.851, 1.032, 11.178], [1.972, 9.331, 7.833], [1.638, 6.504, 6.878], [8.328, 4.491, 10.708], [6.775, 4.369, 17.265], [5.891, 7.823, 11.132], [9.27, 1.555, 6.55], [6.573, 7.714, 5.807], [10.047, 6.683, 10.427], [0.367, 1.914, 6.273], [4.869, 4.063, 5.622], [6.94, 6.677, 10.614], [4.868, 2.918, 7.956], [9.285, 6.987, 6.268], [3.149, 9.836, 8.825], [6.278, 8.582, 12.48], [9.59, 3.572, 8.594], [6.321, 9.27, 5.335], [5.265, 1.278, 11.484], [9.541, 9.507, 8.176], [2.2, 0.608, 10.93], [3.066, 2.214, 6.034], [2.158, 6.431, 10.701], [0.346, 6.641, 5.876], [5.544, 4.722, 19.11], [9.085, 5.196, 19.06], [10.671, 0.162, 19.626], [3.717, 0.555, 21.853], [1.165, 2.787, 19.259], [8.967, 9.647, 21.374], [5.317, 8.443, 19.509], [7.216, 7.242, 23.387], [10.68, 1.744, 18.069], [4.142, 3.184, 19.039], [10.919, 5.547, 19.64], [5.258, 1.424, 19.13], [10.716, 5.803, 21.864], [3.713, 4.429, 23.338], [8.97, 3.138, 22.96], [1.762, 0.472, 17.465], [5.468, 8.39, 22.958], [6.932, 8.914, 16.504], [1.968, 6.919, 21.572], [5.465, 1.674, 21.567], [5.467, 6.921, 21.569], [3.715, 9.679, 23.321], [9.39, 9.39, 17.384], [8.685, 9.891, 19.228], [3.561, 0.559, 19.806], [5.968, 1.585, 17.203], [8.74, 4.718, 15.097], [7.47, 8.298, 19.066], [10.715, 7.241, 23.387], [3.717, 5.802, 21.864], [7.032, 0.375, 19.815], [2.276, 4.4, 19.186], [5.11, 9.906, 18.195], [9.169, 3.449, 18.225], [7.216, 5.805, 21.861], [10.494, 9.864, 13.554], [10.721, 1.988, 23.381], [9.055, 0.155, 12.415], [8.967, 8.393, 22.959], [7.275, 5.598, 19.81], [8.972, 4.397, 21.381], [1.971, 1.673, 21.562], [1.962, 9.645, 21.374], [6.719, 2.932, 19.247], [7.219, 9.685, 23.33], [3.443, 8.29, 19.66], [5.472, 9.646, 21.375], [10.722, 4.431, 23.338], [2.077, 9.64, 19.182], [3.717, 1.985, 23.387], [5.652, 6.796, 18.183], [1.221, 8.226, 18.068], [5.462, 4.395, 21.382], [5.466, 3.138, 22.962], [1.055, 9.431, 15.432], [7.217, 4.432, 23.332], [10.615, 7.97, 16.503], [8.498, 0.124, 15.9], [5.477, 10.361, 16.22], [3.813, 5.615, 19.769], [8.965, 6.922, 21.57], [10.719, 0.554, 21.854], [7.217, 1.991, 23.383], [1.967, 8.389, 22.958], [7.217, 0.556, 21.855], [3.719, 7.239, 23.39], [10.716, 9.683, 23.329], [8.968, 1.673, 21.567], [8.849, 6.614, 17.531], [2.933, 1.886, 15.525], [1.97, 3.138, 22.96], [1.967, 4.394, 21.379], [7.884, 2.554, 13.073], [10.97, 2.807, 16.337], [8.622, 1.066, 17.96], [6.577, 4.848, 12.522], [8.121, 2.283, 15.959], [8.336, 6.935, 12.986], [2.266, 0.211, 15.672], [7.184, 7.385, 17.401], [2.09, 3.384, 15.906], [0.89, 6.548, 15.337], [2.532, 4.445, 17.197], [6.044, 3.792, 14.732], [7.561, 2.66, 17.634], [9.148, 8.9, 14.84], [6.832, 0.052, 14.774], [3.748, 9.82, 15.566], [7.326, 8.165, 14.064], [6.789, 6.632, 15.655], [7.111, 4.906, 15.581], [9.829, 6.832, 12.177], [0.194, 5.491, 12.953], [9.53, 2.992, 14.765], [9.933, 0.958, 14.814]]}, "run_times": ["melt and quench of 2 cells with the learned potential PET-MAD, 64 runs (167 atoms): 2,068 to 11,118 s each on 4 vCPUs (AMD EPYC, Intel Xeon).", "r²SCAN relaxation, 128 runs (167 atoms): 99 to 1,210 s each on 16 vCPUs (AMD EPYC, Intel Xeon).", "HSE06 single point, 4 runs (167 atoms): 429 to 736 s each on 16 vCPUs (AMD EPYC)."]}